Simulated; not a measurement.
{"formula": "Dy2InGe2", "space_group": "P4/mbm", "property": "plasma frequency and Fermi velocity", "method": {"name": "r²SCAN", "program": "Our DFT code and BoltzTraP2 26.3.1", "known_error": "In our tests on 28 metals, its plasma frequencies missed the measured ones by 13% in the median and were mostly too high, most of all in the magnets Fe and FeSn, at 1.7 and 2.6 times the measured."}, "notes": ["BoltzTraP2 interpolated the bands from 605 irreducible k-points. The sums over the Fermi surface are at 300 K, without spin–orbit coupling. The plasma frequency is Drude's, unscreened. All electrons are taken to have one mean free path λ, which isn't calculated. Correlations that make electrons heavier are left out.", "The remaining notes are on the crystal's structure and ground state.", "Dy is calculated as trivalent, with its 4f electrons held in the core, so their moment and levels are left out. Its PAW file is pslibrary's, regenerated with an added f projector that was set by agreement with VASP."], "structure": {"cell": {"a": 7.34, "c": 4.18}, "sites": [["Dy", "4g", 0.1787, 0.6787, 0], ["In", "2b", 0, 0, 0.5], ["Ge", "4h", 0.3791, 0.8791, 0.5]], "relaxed_in": "r²SCAN", "starting_structure": "a measured one from the Crystallography Open Database"}, "values": {"plasma_frequency_eV": 3.74, "rms_fermi_velocity_1e5_m_per_s": 5.37, "resistivity_times_mean_free_path_1e-16_ohm_m2": 19.6, "lowest_plasma_frequency_eV": 3.6, "highest_plasma_frequency_eV": 4.01, "resistivity_times_mean_free_path_along_best_axis_1e-16_ohm_m2": 16.4, "resistivity_times_mean_free_path_along_worst_axis_1e-16_ohm_m2": 21.8}, "ground_state": {"method": "r²SCAN", "program": "our DFT code", "energy_above_hull_meV_per_atom": 0, "magnetic_order_without_4f_moments": "none"}, "notes_on_the_results": {"notes": ["The plasma frequency is 3.60 eV in the ab plane and 4.01 along c, with a root mean square of 3.74. On their own k-mesh, these sums have 0.42 states per eV and atom at the Fermi level.", "The resistivity times λ is 21.8 × 10⁻¹⁶ Ω m² in the ab plane and 16.4 along c, with a harmonic mean of 19.6."]}, "run_times": {"this_property": ["Our DFT code, r²SCAN single point with band energies (10 atoms, 192 k-points, bands at 48 k-points): 22 s on 4 vCPUs (AMD EPYC).", "Our DFT code, r²SCAN single point with band energies, 6 runs (10 atoms, 192 k-points): from 9 s (bands at 240 k-points) to 20 s (bands at 605 k-points) on 16 vCPUs, summing to 85 s.", "BoltzTraP2, band interpolation and Boltzmann transport, 4 runs (10 atoms, 5 bands): from 3 s (48 irreducible k-points) to 4 s (605 irreducible k-points) on 4 vCPUs (AMD EPYC), summing to 14 s.", "Together these used 25 vCPU-minutes."]}}